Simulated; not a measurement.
{"formula": "RbZn2(BO3)Cl2", "space_group": "R32", "property": "piezoelectric response", "method": {"name": "r²SCAN, from the Berry phases and stresses of strained cells, the Born charges and the vibrations at Γ, at 0 K", "program": "dft", "known_error": "In our tests of r²SCAN on three crystals like wurtzite, d₃₃ was 2 to 20% from the measured one, and a soft crystal's coefficients, or those whose electrons' and atoms' parts largely cancel, can be much further off."}, "notes": ["The coefficients are the independent ones of one domain, in Voigt's notation, with x along a and y in the plane of a and b. e is for a held strain, and d for a free crystal. Both change sign in the inverted crystal.", "The remaining notes are on the crystal's structure and ground state.", "The gap in r²SCAN is typically 20 to 30% too narrow, by our tests."], "values": {"largest_longitudinal_e_C_per_m2": 0.12, "largest_longitudinal_d_pC_per_N": 2.6, "largest_shear_d_pC_per_N": 6.2, "size_of_hydrostatic_d_pC_per_N": 0.0, "largest_longitudinal_g_mV_m_per_N": 63.4, "largest_thickness_coupling_k2_percent": 0.4, "largest_shear_thickness_coupling_k2_percent": 1.4, "largest_clamped_film_e31f_C_per_m2": 0.18, "largest_harvesting_figure_GPa": 0.77, "e_C_per_m2": {"e11": -0.12, "e14": 0.02}, "d_pC_per_N": {"d11": -2.6, "d14": 5.0}, "elastic_constants_GPa": {"C11": 94.3, "C12": 39.1, "C13": 20.7, "C33": 28.8, "C44": 7.0, "C14": 3.9}}, "structure": {"cell": {"a": 4.972, "c": 27.379}, "sites": [["Rb", "3a", 0, 0, 0], ["Zn", "6c", 0, 0, 0.1926], ["B", "3b", 0, 0, 0.5], ["O", "9e", 0.7236, 0, 0.5], ["Cl", "6c", 0, 0, 0.275]], "relaxed_in": "r²SCAN", "starting_structure": "a calculated one from the Open Quantum Materials Database"}, "ground_state": {"method": "r²SCAN", "program": "dft", "energy_above_hull_meV_per_atom": 0, "magnetic_order": "none"}, "notes_on_the_results": {"notes": ["The longitudinal e is largest in size along a, at −0.12 C/m². Of that, +0.18 comes from the electrons with the atoms held, and −0.30 from the atoms' shifts, to which the vibration at 391 cm⁻¹ (63% O, 25% Zn and 12% B, by kinetic energy) gives −0.23.", "A plate's most nearly longitudinal thickness vibration has a coupling k² of up to 0.4%, with the plate's normal along a. Along it, the static permittivity with the cell held is 4.5, and the stiffness against stretching is 94 GPa. A shear thickness vibration's k² is up to 1.4%, with the normal along (x, y, z) = (0.00, −0.98, 0.19). Its motion is along (x, y, z) = (1.00, 0.00, 0.00), with an e of 0.12 C/m² in size and a stiffness at zero field of 25.4 GPa. The static permittivity along that normal is 4.5.", "In a film that its substrate holds in the plane, the transverse coefficient e₃₁,f, which is the charge on its faces for a stretch in the plane, is up to 0.18 C/m² in size, with the film's normal along a. With that normal, e₃₁,f is +0.18 C/m² for a stretch along (x, y, z) = (0.00, 0.99, 0.14), against +0.02 for one across that. Of the +0.18, −0.26 comes from the electrons with the atoms held, and +0.44 from the atoms' shifts, to which the vibration at 391 cm⁻¹ (63% O, 25% Zn and 12% B, by kinetic energy) gives +0.32. The harvesting figure e₃₁,f²/ε is up to 0.77 GPa, with the normal along a, where the film's relative permittivity is 4.5.", "In size, the largest longitudinal d is 2.6 pC/N, along a. The largest voltage coefficient g of a plate with electrodes on its faces, which is d over the free crystal's permittivity, both along its normal, is 63.4 mV m/N, along a. The largest shear coefficient of any cut is 6.2 pC/N in size, with the field along (x, y, z) = (0.00, −0.93, 0.37), and the shear in a plane that contains the field. The crystal isn't polar, so an equal pressure on all sides gives no polarisation."]}, "run_times": {"this_property": ["r²SCAN DFPT Γ-point phonons, permittivity and Born charges with their ground state (9 atoms, 49 k-points, further k-points of its own for the field's response): 23 s on 16 vCPUs (AMD EPYC).", "r²SCAN single point with Berry-phase polarisation, 5 runs (9 atoms, 5×5×5 k-mesh): 19 to 32 s each on 4 vCPUs (AMD EPYC), summing to 2.5 min.", "Together these used 16 vCPU-minutes."]}}